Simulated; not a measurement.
{"formula": "Y3ReB7", "space_group": "Cmcm", "property": "relaxed structure and formation energy", "method": {"name": "r²SCAN", "program": "dft", "known_error": "On alloys and other crystals with few anions or none in our tests, it missed measured formation enthalpies by 0.05 eV per atom and volumes by 1.5% on average. Its competing phases and elements may have used one too. Put on one zero, their energies agreed within 0.13 meV per atom in nine of ten, but about one magnetic run in fifty ended in another state."}, "notes": ["A learned potential took the relaxation's first steps, and DFT finished it. No distortion of lower symmetry was looked for, except any that an order of spins or orbitals brings, so the crystal may be unstable against one.", "The values with spin–orbit coupling rest on a further run, with no atom moved. All the others leave it out.", "The hull is built from a list of measured and predicted phases of these elements, in the same method. Most of those were relaxed by a learned potential and then loosely by DFT, which in a few left the potential's cell as it was.", "In our tests the cohesive energies of 22 transition metals missed by 0.4 eV per atom on average, and a compound carries its elements' errors in proportion.", "The states at the Fermi level are averaged over about 0.1 eV.", "A label such as Y1 counts that element's sites, in the structure's order.", "The formation energy is relative to hcp Y (ferromagnetic in r²SCAN, unlike the real metal; the moments lower it by about 40 meV per atom), hcp Re and α-rhombohedral B."], "caution": "Some of these results are doubtful; see the notes after them.", "structure": {"cell": {"a": 3.542, "b": 15.811, "c": 9.354}, "sites": [["Y", "4c", 0, 0.2413, 0.25], ["Y", "8f", 0, 0.1047, 0.5599], ["Re", "4c", 0, 0.0532, 0.25], ["B", "4c", 0, 0.4578, 0.25], ["B", "8f", 0, 0.2729, 0.5344], ["B", "8f", 0, 0.3686, 0.651], ["B", "8f", 0, 0.4792, 0.5962]], "relaxed_in": "r²SCAN", "before_relaxation": {"source": "a measured one from the Crystallography Open Database", "space_group": "Cmcm", "cell": {"a": 3.537, "b": 15.859, "c": 9.396}, "sites": [["Y", "4c", 0, 0.2432, 0.25], ["Y", "8f", 0, 0.1056, 0.5597], ["Re", "4c", 0, 0.0529, 0.25], ["B", "4c", 0, 0.456, 0.25], ["B", "8f", 0, 0.274, 0.523], ["B", "8f", 0, 0.367, 0.648], ["B", "8f", 0, 0.481, 0.592]]}}, "values": {"formation_energy_eV_per_atom": -0.668, "energy_above_hull_meV_per_atom": 0, "cohesive_energy_eV_per_atom": 6.42, "band_gap_eV": 0.0, "states_at_fermi_level_per_eV_per_atom": 0.3, "unenhanced_sommerfeld_coefficient_mJ_per_K2_per_mol_of_atoms": 0.7, "density_g_per_cm3": 6.7, "volume_Å3_per_atom": 11.9, "magnetic_order": "none", "formation_energy_with_spin_orbit_eV_per_atom": -0.662, "band_gap_with_spin_orbit_eV": 0.0, "states_at_fermi_level_with_spin_orbit_per_eV_per_atom": 0.3, "dimensions_of_bonding": 3, "is_polar": false, "nearest_neighbours_Å": {"B–B": 1.75, "Re–B": 2.33, "Y–B": 2.65}, "neighbours": {"Y1": "11 B (10 at 2.65 to 2.71 and 1 at 3.42 Å), 1 Re at 2.98 Å and 8 Y (4 at 3.50, 2 at 3.54 and 2 at 3.61 Å)", "Y2": "11 B at 2.65 to 2.77 Å, 2 Re at 3.01 and 3.07 Å and 7 Y at 3.50 to 3.61 Å", "Re": "10 B (2 at 2.33, 4 at 2.34 and 4 at 2.35 Å) and 5 Y (1 at 2.98, 2 at 3.01 and 2 at 3.07 Å)", "B1": "2 B at 1.75 Å (111° apart), 2 Re at 2.33 Å and 5 Y (4 at 2.70 and 1 at 3.42 Å)", "B2": "3 B (1 at 1.87 and 2 at 2.02 Å) and 6 Y at 2.67 to 2.77 Å", "B3 and B4": "3 B at 1.75 to 1.92 Å, 2 Re at 2.34 to 2.35 Å and 4 Y at 2.65 to 2.68 Å"}, "shortest_distances_of_other_pairs_Å": {"Re–Re": 3.54}, "lowest_mixture_of_other_formulas": [{"formula": "Y2ReB6", "space_group": "Pbam", "share_of_atoms": 0.818, "formation_energy_eV_per_atom": -0.677, "structure_is_from": "the Materials Project"}, {"formula": "YB2", "space_group": "P6/mmm", "share_of_atoms": 0.136, "formation_energy_eV_per_atom": -0.629, "structure_is_from": "the Materials Project"}, {"formula": "Y", "share_of_atoms": 0.045}], "energy_above_that_mixture_meV_per_atom": -29}, "measured": ["Measured at an unlisted temperature: a = 3.537 Å, b = 15.859 Å and c = 9.396 Å (Kuz'ma et al., Journal of the Less Common Metals, 1986; COD 1511685). The relaxed volume is 0.6% smaller. In the measured cell, the relaxed fractional coordinates put every atom within 0.11 Å of its measured place.", "Measured: volume 11.98 Å³/atom (diffraction)."], "notes_on_the_results": {"notes": ["Learned potentials relaxed some other structures of this formula and put them higher, and DFT didn't calculate them, so one may still be lower.", "The relaxed crystal is itself among the listed phases, one from the Materials Project, and the Materials Project or the COD lists a sample in its space group.", "No lower state came from starting with parallel or opposed spins."]}, "run_times": {"relaxation_and_ground_state": ["r²SCAN single point, 2 runs (22 atoms): 15 s (144 k-points, light settings) and 40 s (40 k-points, spin-polarised) on 4 vCPUs (AMD EPYC).", "r²SCAN single point, 9 runs: from 8 s (22 atoms, 144 k-points, spin-polarised, light settings) to 73 s (44 atoms, 72 k-points, spin-polarised, light settings) on 16 vCPUs (AMD EPYC), summing to 4.8 min.", "r²SCAN relaxation (22 atoms, 192 k-points, 6 steps): 16 s on 16 vCPUs (AMD EPYC).", "r²SCAN single point with band energies (22 atoms, 192 k-points, bands at 181 k-points): 16 s on 16 vCPUs (AMD EPYC).", "r²SCAN single point with density of states (22 atoms, 81 k-points, 648-point k-mesh for the density of states): 12 s on 16 vCPUs (AMD EPYC).", "r²SCAN+SOC single point with density of states (22 atoms, 81 k-points, 648-point k-mesh for the density of states): 42 s on 16 vCPUs (AMD EPYC).", "Together these used 1.7 vCPU-hours."]}}